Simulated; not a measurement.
{"formula": "C4H10N3O5P", "space_group": "P-1", "property": "band gap", "method": {"name": "HSE06, without phonons or spin–orbit coupling, but for the values that name the coupling", "program": "dft", "known_error": "In our tests on crystals of molecules or rare-gas atoms, HSE06's gap was 2 to 4.6 eV narrower than our G₀W₀'s and 3.8 narrower than one measured band gap, though 0.3 above one edge of absorption."}, "notes": ["Coordinates of k are in the reciprocal axes of the conventional cell."], "values": {"band_gap_eV": 4.18, "gap_type": "indirect", "valence_top_at": "zone-boundary point k = (0, 0, 0.5)", "conduction_bottom_at": "zone-boundary point k = (0, 0.5, 0)", "least_direct_gap_eV": 4.25, "least_direct_gap_at": "zone-boundary point k = (0, 0.5, 0)", "band_gap_with_spin_orbit_eV": 4.18}, "structure": {"cell": {"a": 6.141, "b": 8.491, "c": 9, "alpha": 107.07, "beta": 106.53, "gamma": 96.52}, "sites": [["C", "2i", 0.0046, 0.3575, 0.0906], ["C", "2i", 0.0652, 0.895, 0.1138], ["C", "2i", 0.2393, 0.3944, 0.1051], ["C", "2i", 0.3137, 0.2752, 0.003], ["H", "2i", 0.063, 0.5535, 0.8298], ["H", "2i", 0.1493, 0.1271, 0.2957], ["H", "2i", 0.2172, 0.0424, 0.8162], ["H", "2i", 0.2239, 0.4906, 0.5404], ["H", "2i", 0.3221, 0.7584, 0.3731], ["H", "2i", 0.3049, 0.2402, 0.5759], ["H", "2i", 0.3567, 0.5096, 0.1931], ["H", "2i", 0.3792, 0.0559, 0.2361], ["H", "2i", 0.3821, 0.0967, 0.643], ["H", "2i", 0.4906, 0.2834, 1.0014], ["P", "2i", 0.1676, 0.7441, 0.5597], ["O", "2i", 0.0828, 0.2977, 0.4473], ["O", "2i", 0.1605, 0.7332, 0.3807], ["O", "2i", 0.3054, 0.6108, 0.6076], ["O", "2i", 0.3048, 0.9145, 0.6844], ["O", "2i", 0.4366, 0.2114, 0.6469], ["N", "2i", 0.1457, 0.7824, 0.0149], ["N", "2i", 0.1616, 0.1334, 0.8958], ["N", "2i", 0.2055, 0.0383, 0.2199]], "relaxed_in": "r²SCAN+rVV10", "starting_structure": "a measured one from the Crystallography Open Database"}, "ground_state": {"method": "r²SCAN+rVV10", "program": "dft", "energy_above_hull_meV_per_atom": 118, "band_gap_eV": 3.33, "magnetic_order": "none"}, "notes_on_the_results": {"notes": ["Spin–orbit coupling doesn't change the gap in r²SCAN on this structure, and so is taken not to change HSE06's.", "The remaining notes are on the crystal's structure and ground state.", "Its volume ends 6% smaller than in the measured structure from which it began. The calculation leaves out thermal and zero-point expansion."]}, "run_times": {"this_property": ["HSE06 single point with band energies (46 atoms, 12 k-points, bands at 5 k-points): 22 s on 16 vCPUs (AMD EPYC).", "r²SCAN single point, 2 runs (46 atoms): 6 s (36 k-points) and 13 s (96 k-points) on 16 vCPUs (AMD EPYC).", "r²SCAN single point with band energies, 3 runs (46 atoms, 36 k-points): from 11 s (bands at 30 k-points) to 24 s (bands at 116 k-points) on 16 vCPUs (AMD EPYC), summing to 48 s.", "r²SCAN+SOC single point with band energies (46 atoms, 36 k-points, with a search for the band edges over many further k-points): 27 s on 16 vCPUs (AMD EPYC).", "Together these used 31 vCPU-minutes.", "Of these, the runs added for a study of the band edges with spin–orbit coupling (methods run: r²SCAN, r²SCAN+SOC) used 25 vCPU-minutes.", "A calculation may also rest on runs that weren't added for it."]}}